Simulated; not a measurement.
{"material": "amorphous Sm₀.₆Ga₀.₄O₁.₅ on 4H-SiC", "family": "amorphous insulators on GaN and silicon carbide", "design": {"channel": "4H-SiC", "host": "Sm", "guest": "Ga", "share": 0.4, "nitrogen": 0}, "what": "one periodic stack of amorphous Sm₀.₆Ga₀.₄O₁.₅ and 4H-SiC(0001), with two interfaces", "formula": "Ga16Sm24C120H24O72Si120", "method": "Quenched from the melt with the learned potential PET-MAD, and partly relaxed in r²SCAN (our DFT code) with the channel's inner planes held. The barriers use this stack's line-up, HSE06 edges for the channel, and dielectric-dependent PBE0 edges for the vibrating glass. The channel is two mirrored halves, whose backs are capped with hydrogen and face each other across a gap.", "check_against_measurements": {"summary": "Barriers for holes were compared with 18 photoemission values from three groups, mostly of simple oxides on GaN. A change of insulator within one group's values was 0.63 eV off, against 1.03 eV for predicting no change, but among the metal oxides alone it was hardly better than predicting no change. Barriers for electrons failed the same check (1.6 eV off, no better than no change), and oxynitrides, the interface's own dipole and the other properties are unchecked.", "properties": {"barrier for holes": {"bar": "missed, with an error in a change of 0.63 eV, where 0.5 was allowed and predicting no change gives 1.03", "least_change_taken_as_resolved": "0.65 eV"}}, "failed": {"barrier for electrons": "an error in a change of 1.63 eV, against a bar of 0.50 and 1.60 for predicting no change"}}, "known_limit": "Against 12 measured cases on GaN and SiC, ten of this method's conduction edges were within about 0.8 eV, as often high as low. MgO's was about 3 eV too low, and that of an oxide of Al and Ti 1.5 eV too high. So a change in the barrier for electrons between insulators was no better than predicting none. Where our DFT code holds a lanthanide's 4f shell in the core, it uses pslibrary's PAW files with an added f projector. That projector was set by agreement with VASP, so a repeat in VASP isn't wholly independent.", "caveats": ["The learned potential treated Sm as Y. DFT has Sm with its 4f shell in the core, so the edges leave out any 4f levels.", "By our own rule, a cell is partly crystallised if its cations' strongest Bragg peak is over half a perfect crystal's. Glassy ones have 0.15 to 0.4 of it, and some lie between.", "The hybrid's gaps of these glasses can miss those of real films by about 2 eV either way. Silica's is 9.9 eV against a measured 8.9 (Afanas'ev and Stesmans, 2000), and MgO's barriers on GaN are 2.3 eV for holes and 0.1 for electrons, against a measured 1.2 and 2.8 (Supardan and colleagues, 2019)."], "quench_ps": 13.8, "partly_crystallised": false, "strongest_bragg_peak_of_the_cations": 0.369, "barriers_ev": {"electrons": -0.178, "holes": 2.346}, "r2scan_gap_at_one_k_point_ev": 2.425, "largest_force_left_ev_angstrom": 0.17, "structure_from_learned_potential": {"lattice_angstrom": [[9.228, 5.328, 0.0], [-9.228, 5.328, 0.0], [0.0, 0.0, 44.29]], "sites_fractional": [["Si", 0.9916, 0.4974, 0.6188], ["Si", 0.1644, 0.8307, 0.6183], ["Si", 0.0017, 0.0025, 0.6183], ["Si", 0.1645, 0.3307, 0.6192], ["Si", 0.3339, 0.6665, 0.6193], ["Si", 0.3284, 0.1596, 0.6179], ["Si", 0.4986, 0.5017, 0.6195], ["Si", 0.6751, 0.838, 0.6182], ["Si", 0.4995, 0.9991, 0.6175], ["Si", 0.6642, 0.3354, 0.6197], ["Si", 0.8309, 0.6668, 0.6192], ["Si", 0.83, 0.1663, 0.6198], ["C", 0.1643, 0.6633, 0.6052], ["C", 0.3315, 0.996, 0.6037], ["C", 0.1675, 0.1672, 0.6038], ["C", 0.3317, 0.4993, 0.6052], ["C", 0.502, 0.833, 0.6049], ["C", 0.4966, 0.332, 0.6057], ["C", 0.6658, 0.6662, 0.6045], ["C", 0.8361, 0.0052, 0.604], ["C", 0.6656, 0.1685, 0.6053], ["C", 0.8284, 0.4997, 0.6044], ["C", 0.9981, 0.832, 0.6048], ["C", 0.997, 0.3323, 0.6055], ["Si", 0.1662, 0.6658, 0.5622], ["Si", 0.3328, 0.9992, 0.5615], ["Si", 0.1668, 0.167, 0.5617], ["Si", 0.333, 0.4998, 0.5623], ["Si", 0.5002, 0.833, 0.5621], ["Si", 0.4995, 0.3334, 0.5624], ["Si", 0.6665, 0.6664, 0.562], ["Si", 0.8339, 0.0014, 0.5618], ["Si", 0.6669, 0.1674, 0.5621], ["Si", 0.8322, 0.5, 0.5619], ["Si", 0.9994, 0.8328, 0.5621], ["Si", 0.9993, 0.3328, 0.5624], ["C", 0.1667, 0.5, 0.5478], ["C", 0.3333, 0.8333, 0.5478], ["C", 0.1667, 1.0, 0.5478], ["C", 0.3333, 0.3333, 0.5478], ["C", 0.5, 0.6667, 0.5478], ["C", 0.5, 0.1667, 0.5478], ["C", 0.6667, 0.5, 0.5478], ["C", 0.8333, 0.8333, 0.5478], ["C", 0.6667, 1.0, 0.5478], ["C", 0.8333, 0.3333, 0.5478], ["C", 0.0, 0.6667, 0.5478], ["C", 0.0, 0.1667, 0.5478], ["Si", 0.1667, 0.5, 0.505], ["Si", 0.3333, 0.8333, 0.505], ["Si", 0.1667, 1.0, 0.505], ["Si", 0.3333, 0.3333, 0.505], ["Si", 0.5, 0.6667, 0.505], ["Si", 0.5, 0.1667, 0.505], ["Si", 0.6667, 0.5, 0.505], ["Si", 0.8333, 0.8333, 0.505], ["Si", 0.6667, 1.0, 0.505], ["Si", 0.8333, 0.3333, 0.505], ["Si", 0.0, 0.6667, 0.505], ["Si", 0.0, 0.1667, 0.505], ["C", 0.1667, 0.6667, 0.4908], ["C", 0.3333, 0.0, 0.4908], ["C", 0.1667, 0.1667, 0.4908], ["C", 0.3333, 0.5, 0.4908], ["C", 0.5, 0.8333, 0.4908], ["C", 0.5, 0.3333, 0.4908], ["C", 0.6667, 0.6667, 0.4908], ["C", 0.8333, 0.0, 0.4908], ["C", 0.6667, 0.1667, 0.4908], ["C", 0.8333, 0.5, 0.4908], ["C", 0.0, 0.8333, 0.4908], ["C", 0.0, 0.3333, 0.4908], ["Si", 0.1667, 0.6667, 0.4482], ["Si", 0.3333, 0.0, 0.4482], ["Si", 0.1667, 0.1667, 0.4482], ["Si", 0.3333, 0.5, 0.4482], ["Si", 0.5, 0.8333, 0.4482], ["Si", 0.5, 0.3333, 0.4482], ["Si", 0.6667, 0.6667, 0.4482], ["Si", 0.8333, 0.0, 0.4482], ["Si", 0.6667, 0.1667, 0.4482], ["Si", 0.8333, 0.5, 0.4482], ["Si", 0.0, 0.8333, 0.4482], ["Si", 0.0, 0.3333, 0.4482], ["C", 1.0, 0.5, 0.4341], ["C", 0.1667, 0.8333, 0.4341], ["C", 0.0, 0.0, 0.4341], ["C", 0.1667, 0.3333, 0.4341], ["C", 0.3333, 0.6667, 0.4341], ["C", 0.3333, 0.1667, 0.4341], ["C", 0.5, 0.5, 0.4341], ["C", 0.6667, 0.8333, 0.4341], ["C", 0.5, 1.0, 0.4341], ["C", 0.6667, 0.3333, 0.4341], ["C", 0.8333, 0.6667, 0.4341], ["C", 0.8333, 0.1667, 0.4341], ["Si", 1.0, 0.5, 0.3913], ["Si", 0.1667, 0.8333, 0.3913], ["Si", 0.0, 0.0, 0.3913], ["Si", 0.1667, 0.3333, 0.3913], ["Si", 0.3333, 0.6667, 0.3913], ["Si", 0.3333, 0.1667, 0.3913], ["Si", 0.5, 0.5, 0.3913], ["Si", 0.6667, 0.8333, 0.3913], ["Si", 0.5, 1.0, 0.3913], ["Si", 0.6667, 0.3333, 0.3913], ["Si", 0.8333, 0.6667, 0.3913], ["Si", 0.8333, 0.1667, 0.3913], ["C", 0.1667, 0.6667, 0.3771], ["C", 0.3333, 0.0, 0.3771], ["C", 0.1667, 0.1667, 0.3771], ["C", 0.3333, 0.5, 0.3771], ["C", 0.5, 0.8333, 0.3771], ["C", 0.5, 0.3333, 0.3771], ["C", 0.6667, 0.6667, 0.3771], ["C", 0.8333, 0.0, 0.3771], ["C", 0.6667, 0.1667, 0.3771], ["C", 0.8333, 0.5, 0.3771], ["C", 0.0, 0.8333, 0.3771], ["C", 0.0, 0.3333, 0.3771], ["H", 0.1667, 0.6667, 0.3529], ["H", 0.3333, 0.0, 0.3529], ["H", 0.1667, 0.1667, 0.3529], ["H", 0.3333, 0.5, 0.3529], ["H", 0.5, 0.8333, 0.3529], ["H", 0.5, 0.3333, 0.3529], ["H", 0.6667, 0.6667, 0.3529], ["H", 0.8333, 0.0, 0.3529], ["H", 0.6667, 0.1667, 0.3529], ["H", 0.8333, 0.5, 0.3529], ["H", 0.0, 0.8333, 0.3529], ["H", 0.0, 0.3333, 0.3529], ["Si", 0.997, 0.5031, 0.9993], ["Si", 0.1679, 0.8413, 0.9993], ["Si", 0.0023, 0.0058, 0.9982], ["Si", 0.1658, 0.3359, 0.0], ["Si", 0.3323, 0.6681, 0.9993], ["Si", 0.3377, 0.1759, 0.0015], ["Si", 0.4982, 0.5021, 0.9999], ["Si", 0.667, 0.8374, 0.9985], ["Si", 0.4959, 0.9999, 0.999], ["Si", 0.6645, 0.3305, 0.0005], ["Si", 0.8313, 0.6644, 0.9998], ["Si", 0.8314, 0.1675, 0.9991], ["C", 0.1655, 0.6705, 0.013], ["C", 0.3328, 0.0041, 0.0144], ["C", 0.1658, 0.1699, 0.0142], ["C", 0.3312, 0.5011, 0.014], ["C", 0.4985, 0.834, 0.0134], ["C", 0.504, 0.3395, 0.015], ["C", 0.6665, 0.669, 0.0135], ["C", 0.8352, 0.0032, 0.0132], ["C", 0.6652, 0.1649, 0.014], ["C", 0.8316, 0.4994, 0.0144], ["C", 0.9982, 0.8361, 0.0126], ["C", 0.9985, 0.3359, 0.0131], ["Si", 0.1666, 0.6675, 0.0563], ["Si", 0.3333, 0.0004, 0.0568], ["Si", 0.166, 0.167, 0.0568], ["Si", 0.333, 0.5001, 0.0568], ["Si", 0.4998, 0.8334, 0.0563], ["Si", 0.5011, 0.3348, 0.0572], ["Si", 0.6666, 0.6671, 0.0564], ["Si", 0.8338, 0.0005, 0.0562], ["Si", 0.6664, 0.1659, 0.0566], ["Si", 0.8329, 0.4998, 0.0569], ["Si", 0.9996, 0.8342, 0.0562], ["Si", 0.9996, 0.3337, 0.0564], ["C", 0.1667, 0.5, 0.0709], ["C", 0.3333, 0.8333, 0.0709], ["C", 0.1667, 1.0, 0.0709], ["C", 0.3333, 0.3333, 0.0709], ["C", 0.5, 0.6667, 0.0709], ["C", 0.5, 0.1667, 0.0709], ["C", 0.6667, 0.5, 0.0709], ["C", 0.8333, 0.8333, 0.0709], ["C", 0.6667, 1.0, 0.0709], ["C", 0.8333, 0.3333, 0.0709], ["C", 0.0, 0.6667, 0.0709], ["C", 0.0, 0.1667, 0.0709], ["Si", 0.1667, 0.5, 0.1137], ["Si", 0.3333, 0.8333, 0.1137], ["Si", 0.1667, 1.0, 0.1137], ["Si", 0.3333, 0.3333, 0.1137], ["Si", 0.5, 0.6667, 0.1137], ["Si", 0.5, 0.1667, 0.1137], ["Si", 0.6667, 0.5, 0.1137], ["Si", 0.8333, 0.8333, 0.1137], ["Si", 0.6667, 1.0, 0.1137], ["Si", 0.8333, 0.3333, 0.1137], ["Si", 0.0, 0.6667, 0.1137], ["Si", 0.0, 0.1667, 0.1137], ["C", 0.1667, 0.6667, 0.1279], ["C", 0.3333, 0.0, 0.1279], ["C", 0.1667, 0.1667, 0.1279], ["C", 0.3333, 0.5, 0.1279], ["C", 0.5, 0.8333, 0.1279], ["C", 0.5, 0.3333, 0.1279], ["C", 0.6667, 0.6667, 0.1279], ["C", 0.8333, 0.0, 0.1279], ["C", 0.6667, 0.1667, 0.1279], ["C", 0.8333, 0.5, 0.1279], ["C", 0.0, 0.8333, 0.1279], ["C", 0.0, 0.3333, 0.1279], ["Si", 0.1667, 0.6667, 0.1706], ["Si", 0.3333, 0.0, 0.1706], ["Si", 0.1667, 0.1667, 0.1706], ["Si", 0.3333, 0.5, 0.1706], ["Si", 0.5, 0.8333, 0.1706], ["Si", 0.5, 0.3333, 0.1706], ["Si", 0.6667, 0.6667, 0.1706], ["Si", 0.8333, 0.0, 0.1706], ["Si", 0.6667, 0.1667, 0.1706], ["Si", 0.8333, 0.5, 0.1706], ["Si", 0.0, 0.8333, 0.1706], ["Si", 0.0, 0.3333, 0.1706], ["C", 1.0, 0.5, 0.1846], ["C", 0.1667, 0.8333, 0.1846], ["C", 0.0, 0.0, 0.1846], ["C", 0.1667, 0.3333, 0.1846], ["C", 0.3333, 0.6667, 0.1846], ["C", 0.3333, 0.1667, 0.1846], ["C", 0.5, 0.5, 0.1846], ["C", 0.6667, 0.8333, 0.1846], ["C", 0.5, 1.0, 0.1846], ["C", 0.6667, 0.3333, 0.1846], ["C", 0.8333, 0.6667, 0.1846], ["C", 0.8333, 0.1667, 0.1846], ["Si", 1.0, 0.5, 0.2274], ["Si", 0.1667, 0.8333, 0.2274], ["Si", 0.0, 0.0, 0.2274], ["Si", 0.1667, 0.3333, 0.2274], ["Si", 0.3333, 0.6667, 0.2274], ["Si", 0.3333, 0.1667, 0.2274], ["Si", 0.5, 0.5, 0.2274], ["Si", 0.6667, 0.8333, 0.2274], ["Si", 0.5, 1.0, 0.2274], ["Si", 0.6667, 0.3333, 0.2274], ["Si", 0.8333, 0.6667, 0.2274], ["Si", 0.8333, 0.1667, 0.2274], ["C", 0.1667, 0.6667, 0.2416], ["C", 0.3333, 0.0, 0.2416], ["C", 0.1667, 0.1667, 0.2416], ["C", 0.3333, 0.5, 0.2416], ["C", 0.5, 0.8333, 0.2416], ["C", 0.5, 0.3333, 0.2416], ["C", 0.6667, 0.6667, 0.2416], ["C", 0.8333, 0.0, 0.2416], ["C", 0.6667, 0.1667, 0.2416], ["C", 0.8333, 0.5, 0.2416], ["C", 0.0, 0.8333, 0.2416], ["C", 0.0, 0.3333, 0.2416], ["H", 0.1667, 0.6667, 0.2658], ["H", 0.3333, 0.0, 0.2658], ["H", 0.1667, 0.1667, 0.2658], ["H", 0.3333, 0.5, 0.2658], ["H", 0.5, 0.8333, 0.2658], ["H", 0.5, 0.3333, 0.2658], ["H", 0.6667, 0.6667, 0.2658], ["H", 0.8333, 0.0, 0.2658], ["H", 0.6667, 0.1667, 0.2658], ["H", 0.8333, 0.5, 0.2658], ["H", 0.0, 0.8333, 0.2658], ["H", 0.0, 0.3333, 0.2658], ["O", 0.8205, 0.1679, 0.6581], ["O", 0.0587, 0.9145, 0.7361], ["O", 0.8924, 0.7069, 0.8404], ["O", 0.9682, 0.4966, 0.6554], ["O", 0.7979, 0.8063, 0.8911], ["O", 0.9821, 0.6563, 0.8958], ["Sm", 0.9227, 0.8663, 0.6915], ["Ga", 0.325, 0.4997, 0.9402], ["O", 0.946, 0.0781, 0.7077], ["O", 0.5698, 0.8175, 0.832], ["O", 0.5698, 0.9192, 0.7069], ["O", 0.8249, 0.6438, 0.9625], ["Ga", 0.9979, 0.1746, 0.9421], ["O", 0.1639, 0.6163, 0.7393], ["O", 0.9856, 0.5094, 0.9618], ["O", 0.2965, 0.8256, 0.8961], ["O", 0.9479, 0.161, 0.9015], ["Ga", 0.8225, 0.486, 0.8804], ["O", 0.0389, 0.3507, 0.7733], ["Sm", 0.2229, 0.4175, 0.7436], ["Sm", 0.5408, 0.712, 0.6849], ["O", 0.9461, 0.6156, 0.7096], ["O", 0.499, 0.5072, 0.6568], ["Ga", 0.4031, 0.6484, 0.8164], ["Sm", 0.9941, 0.1897, 0.8072], ["Sm", 0.7084, 0.2828, 0.8238], ["O", 0.2111, 0.5313, 0.9097], ["Sm", 0.148, 0.6158, 0.6858], ["O", 0.7011, 0.8476, 0.6542], ["O", 0.4699, 0.5751, 0.9082], ["Ga", 0.6849, 0.6015, 0.8323], ["O", 0.4865, 0.5088, 0.9628], ["O", 0.422, 0.6095, 0.7267], ["O", 0.6648, 0.4304, 0.8516], ["O", 0.828, 0.9786, 0.7848], ["O", 0.4592, 0.1586, 0.9045], ["O", 0.2888, 0.2549, 0.7258], ["O", 0.3802, 0.5238, 0.7846], ["O", 0.0203, 0.0272, 0.9601], ["Sm", 0.634, 0.1275, 0.9282], ["Sm", 0.0914, 0.647, 0.8205], ["Ga", 0.3462, 0.9454, 0.8001], ["O", 0.326, 0.7617, 0.793], ["O", 0.669, 0.3196, 0.9633], ["Sm", 0.924, 0.4213, 0.744], ["O", 0.9275, 0.4441, 0.8465], ["Ga", 0.2114, 0.0905, 0.7498], ["O", 0.133, 0.9703, 0.886], ["O", 0.8286, 0.6657, 0.657], ["O", 0.6621, 0.3443, 0.6575], ["O", 0.6948, 0.4968, 0.9109], ["Ga", 0.149, 0.1453, 0.8681], ["Sm", 0.0547, 0.3845, 0.8791], ["O", 0.35, 0.2017, 0.9659], ["Sm", 0.9575, 0.8638, 0.8006], ["Sm", 0.3926, 0.8028, 0.7434], ["O", 0.5097, 0.349, 0.7772], ["Ga", 0.9985, 0.2272, 0.6813], ["O", 0.2563, 0.8422, 0.7095], ["O", 0.0633, 0.3885, 0.7066], ["O", 0.8376, 0.3577, 0.9075], ["O", 0.1866, 0.8856, 0.8252], ["O", 0.1459, 0.3, 0.8445], ["Sm", 0.4422, 0.3165, 0.6869], ["O", 0.1582, 0.3218, 0.6559], ["Ga", 0.9611, 0.8046, 0.8779], ["O", 0.2575, 0.6116, 0.8448], ["Sm", 0.7884, 0.9883, 0.8717], ["O", 0.4901, 0.0017, 0.9626], ["Sm", 0.5651, 0.2054, 0.7502], ["O", 0.4995, 0.0701, 0.8238], ["O", 0.9804, 0.0107, 0.842], ["O", 0.7585, 0.3284, 0.7783], ["Sm", 0.2417, 0.0573, 0.9327], ["O", 0.4913, 0.5375, 0.8416], ["Ga", 0.8094, 0.471, 0.9417], ["O", 0.3241, 0.1375, 0.655], ["O", 0.2368, 0.2476, 0.9054], ["O", 0.7241, 0.6752, 0.7937], ["O", 0.3397, 0.2035, 0.8516], ["O", 0.4979, 0.0032, 0.6549], ["Sm", 0.7649, 0.998, 0.7373], ["O", 0.725, 0.7735, 0.7208], ["Sm", 0.6811, 0.6874, 0.933], ["Sm", 0.3567, 0.0085, 0.8664], ["O", 0.1588, 0.1446, 0.7853], ["O", 0.5839, 0.9905, 0.7691], ["O", 0.8376, 0.1686, 0.9612], ["O", 0.162, 0.3387, 0.9614], ["O", 0.7833, 0.1249, 0.8308], ["Sm", 0.4171, 0.7225, 0.8825], ["O", 0.6744, 0.8424, 0.9622], ["O", 0.7535, 0.212, 0.72], ["O", 0.3398, 0.6695, 0.6566], ["O", 0.3189, 0.6533, 0.962], ["O", 0.0092, 0.0091, 0.6542], ["Sm", 0.3585, 0.329, 0.8117], ["O", 0.1704, 0.8551, 0.9621], ["O", 0.0081, 0.6909, 0.7777], ["O", 0.1725, 0.8306, 0.6555], ["O", 0.4771, 0.1318, 0.7022], ["Ga", 0.3311, 0.9796, 0.6776], ["Sm", 0.5969, 0.5696, 0.754], ["Ga", 0.0855, 0.7521, 0.7392], ["O", 0.337, 0.0192, 0.7627], ["Ga", 0.659, 0.9681, 0.8051], ["O", 0.6442, 0.4474, 0.7145], ["Sm", 0.47, 0.3719, 0.8894], ["Ga", 0.7904, 0.507, 0.682], ["O", 0.5956, 0.9604, 0.8926], ["Sm", 0.1569, 0.6867, 0.9314], ["Ga", 0.64, 0.1048, 0.6865]]}, "structure_after_r2scan": {"lattice_angstrom": [[9.228, 5.328, 0.0], [-9.228, 5.328, 0.0], [0.0, 0.0, 44.29]], "sites_fractional": [["Si", 0.9916, 0.4974, 0.6184], ["Si", 0.1651, 0.8324, 0.6185], ["Si", 0.0014, 0.0056, 0.6182], ["Si", 0.1669, 0.3345, 0.6189], ["Si", 0.3411, 0.6693, 0.6187], ["Si", 0.3297, 0.1602, 0.6182], ["Si", 0.4987, 0.4994, 0.6181], ["Si", 0.6746, 0.8417, 0.6166], ["Si", 0.501, 0.9988, 0.6167], ["Si", 0.666, 0.3352, 0.619], ["Si", 0.8295, 0.6679, 0.6189], ["Si", 0.8324, 0.166, 0.6194], ["C", 0.1663, 0.6643, 0.6061], ["C", 0.3322, 0.9967, 0.6038], ["C", 0.1691, 0.1692, 0.6042], ["C", 0.3332, 0.5001, 0.6044], ["C", 0.503, 0.835, 0.6034], ["C", 0.4978, 0.3306, 0.6051], ["C", 0.6655, 0.6674, 0.6042], ["C", 0.8379, 0.0066, 0.6029], ["C", 0.6675, 0.1686, 0.6051], ["C", 0.8297, 0.5016, 0.6042], ["C", 0.9985, 0.8339, 0.6053], ["C", 0.9981, 0.3335, 0.6053], ["Si", 0.1666, 0.6659, 0.5624], ["Si", 0.3328, 0.9992, 0.5615], ["Si", 0.1672, 0.1674, 0.5619], ["Si", 0.3332, 0.4998, 0.5619], ["Si", 0.5003, 0.8332, 0.5614], ["Si", 0.4994, 0.3326, 0.5621], ["Si", 0.6665, 0.6666, 0.5618], ["Si", 0.8345, 0.0018, 0.5613], ["Si", 0.6673, 0.1672, 0.562], ["Si", 0.8324, 0.5003, 0.5617], ["Si", 0.9994, 0.8332, 0.5622], ["Si", 0.9994, 0.3328, 0.5622], ["C", 0.1667, 0.5, 0.5478], ["C", 0.3333, 0.8333, 0.5478], ["C", 0.1667, 1.0, 0.5478], ["C", 0.3333, 0.3333, 0.5478], ["C", 0.5, 0.6667, 0.5478], ["C", 0.5, 0.1667, 0.5478], ["C", 0.6667, 0.5, 0.5478], ["C", 0.8333, 0.8333, 0.5478], ["C", 0.6667, 1.0, 0.5478], ["C", 0.8333, 0.3333, 0.5478], ["C", 0.0, 0.6667, 0.5478], ["C", 0.0, 0.1667, 0.5478], ["Si", 0.1667, 0.5, 0.505], ["Si", 0.3333, 0.8333, 0.505], ["Si", 0.1667, 1.0, 0.505], ["Si", 0.3333, 0.3333, 0.505], ["Si", 0.5, 0.6667, 0.505], ["Si", 0.5, 0.1667, 0.505], ["Si", 0.6667, 0.5, 0.505], ["Si", 0.8333, 0.8333, 0.505], ["Si", 0.6667, 1.0, 0.505], ["Si", 0.8333, 0.3333, 0.505], ["Si", 0.0, 0.6667, 0.505], ["Si", 0.0, 0.1667, 0.505], ["C", 0.1667, 0.6667, 0.4908], ["C", 0.3333, 0.0, 0.4908], ["C", 0.1667, 0.1667, 0.4908], ["C", 0.3333, 0.5, 0.4908], ["C", 0.5, 0.8333, 0.4908], ["C", 0.5, 0.3333, 0.4908], ["C", 0.6667, 0.6667, 0.4908], ["C", 0.8333, 0.0, 0.4908], ["C", 0.6667, 0.1667, 0.4908], ["C", 0.8333, 0.5, 0.4908], ["C", 0.0, 0.8333, 0.4908], ["C", 0.0, 0.3333, 0.4908], ["Si", 0.1667, 0.6667, 0.4482], ["Si", 0.3333, 0.0, 0.4482], ["Si", 0.1667, 0.1667, 0.4482], ["Si", 0.3333, 0.5, 0.4482], ["Si", 0.5, 0.8333, 0.4482], ["Si", 0.5, 0.3333, 0.4482], ["Si", 0.6667, 0.6667, 0.4482], ["Si", 0.8333, 0.0, 0.4482], ["Si", 0.6667, 0.1667, 0.4482], ["Si", 0.8333, 0.5, 0.4482], ["Si", 0.0, 0.8333, 0.4482], ["Si", 0.0, 0.3333, 0.4482], ["C", 1.0, 0.5, 0.4341], ["C", 0.1667, 0.8333, 0.4341], ["C", 0.0, 0.0, 0.4341], ["C", 0.1667, 0.3333, 0.4341], ["C", 0.3333, 0.6667, 0.4341], ["C", 0.3333, 0.1667, 0.4341], ["C", 0.5, 0.5, 0.4341], ["C", 0.6667, 0.8333, 0.4341], ["C", 0.5, 1.0, 0.4341], ["C", 0.6667, 0.3333, 0.4341], ["C", 0.8333, 0.6667, 0.4341], ["C", 0.8333, 0.1667, 0.4341], ["Si", 1.0, 0.5, 0.3913], ["Si", 0.1667, 0.8333, 0.3913], ["Si", 0.0, 0.0, 0.3913], ["Si", 0.1667, 0.3333, 0.3913], ["Si", 0.3333, 0.6667, 0.3913], ["Si", 0.3333, 0.1667, 0.3913], ["Si", 0.5, 0.5, 0.3913], ["Si", 0.6667, 0.8333, 0.3913], ["Si", 0.5, 1.0, 0.3913], ["Si", 0.6667, 0.3333, 0.3913], ["Si", 0.8333, 0.6667, 0.3913], ["Si", 0.8333, 0.1667, 0.3913], ["C", 0.1667, 0.6667, 0.3771], ["C", 0.3333, 0.0, 0.3771], ["C", 0.1667, 0.1667, 0.3771], ["C", 0.3333, 0.5, 0.3771], ["C", 0.5, 0.8333, 0.3771], ["C", 0.5, 0.3333, 0.3771], ["C", 0.6667, 0.6667, 0.3771], ["C", 0.8333, 0.0, 0.3771], ["C", 0.6667, 0.1667, 0.3771], ["C", 0.8333, 0.5, 0.3771], ["C", 0.0, 0.8333, 0.3771], ["C", 0.0, 0.3333, 0.3771], ["H", 0.1667, 0.6667, 0.3529], ["H", 0.3333, 0.0, 0.3529], ["H", 0.1667, 0.1667, 0.3529], ["H", 0.3333, 0.5, 0.3529], ["H", 0.5, 0.8333, 0.3529], ["H", 0.5, 0.3333, 0.3529], ["H", 0.6667, 0.6667, 0.3529], ["H", 0.8333, 0.0, 0.3529], ["H", 0.6667, 0.1667, 0.3529], ["H", 0.8333, 0.5, 0.3529], ["H", 0.0, 0.8333, 0.3529], ["H", 0.0, 0.3333, 0.3529], ["Si", 0.9958, 0.4984, 0.0007], ["Si", 0.1662, 0.8345, 0.0006], ["Si", 0.0017, 0.9997, 0.9994], ["Si", 0.1663, 0.3325, 0.001], ["Si", 0.3321, 0.6644, 0.0], ["Si", 0.3355, 0.1737, 0.0014], ["Si", 0.501, 0.501, 0.0009], ["Si", 0.6674, 0.8358, 0.9995], ["Si", 0.4942, 0.998, 0.9992], ["Si", 0.6638, 0.326, 0.0011], ["Si", 0.8317, 0.662, 0.0005], ["Si", 0.8358, 0.1651, 0.0002], ["C", 0.1654, 0.6659, 0.0138], ["C", 0.3316, 0.0019, 0.0145], ["C", 0.1649, 0.1666, 0.0148], ["C", 0.3324, 0.4985, 0.0145], ["C", 0.4978, 0.8324, 0.0134], ["C", 0.5033, 0.336, 0.0151], ["C", 0.6677, 0.6681, 0.0141], ["C", 0.8356, 0.9999, 0.0142], ["C", 0.6659, 0.161, 0.0141], ["C", 0.8303, 0.4961, 0.015], ["C", 0.9981, 0.8317, 0.0136], ["C", 0.0002, 0.3339, 0.0141], ["Si", 0.1665, 0.6666, 0.0567], ["Si", 0.3331, 0.0003, 0.0568], ["Si", 0.1659, 0.1664, 0.057], ["Si", 0.333, 0.4995, 0.057], ["Si", 0.4995, 0.8333, 0.0563], ["Si", 0.501, 0.3341, 0.0572], ["Si", 0.667, 0.667, 0.0567], ["Si", 0.8338, 0.9999, 0.0566], ["Si", 0.6664, 0.165, 0.0567], ["Si", 0.8325, 0.4991, 0.0571], ["Si", 0.9994, 0.8334, 0.0566], ["Si", 1.0, 0.3333, 0.0569], ["C", 0.1667, 0.5, 0.0709], ["C", 0.3333, 0.8333, 0.0709], ["C", 0.1667, 1.0, 0.0709], ["C", 0.3333, 0.3333, 0.0709], ["C", 0.5, 0.6667, 0.0709], ["C", 0.5, 0.1667, 0.0709], ["C", 0.6667, 0.5, 0.0709], ["C", 0.8333, 0.8333, 0.0709], ["C", 0.6667, 1.0, 0.0709], ["C", 0.8333, 0.3333, 0.0709], ["C", 0.0, 0.6667, 0.0709], ["C", 0.0, 0.1667, 0.0709], ["Si", 0.1667, 0.5, 0.1137], ["Si", 0.3333, 0.8333, 0.1137], ["Si", 0.1667, 1.0, 0.1137], ["Si", 0.3333, 0.3333, 0.1137], ["Si", 0.5, 0.6667, 0.1137], ["Si", 0.5, 0.1667, 0.1137], ["Si", 0.6667, 0.5, 0.1137], ["Si", 0.8333, 0.8333, 0.1137], ["Si", 0.6667, 1.0, 0.1137], ["Si", 0.8333, 0.3333, 0.1137], ["Si", 0.0, 0.6667, 0.1137], ["Si", 0.0, 0.1667, 0.1137], ["C", 0.1667, 0.6667, 0.1279], ["C", 0.3333, 0.0, 0.1279], ["C", 0.1667, 0.1667, 0.1279], ["C", 0.3333, 0.5, 0.1279], ["C", 0.5, 0.8333, 0.1279], ["C", 0.5, 0.3333, 0.1279], ["C", 0.6667, 0.6667, 0.1279], ["C", 0.8333, 0.0, 0.1279], ["C", 0.6667, 0.1667, 0.1279], ["C", 0.8333, 0.5, 0.1279], ["C", 0.0, 0.8333, 0.1279], ["C", 0.0, 0.3333, 0.1279], ["Si", 0.1667, 0.6667, 0.1706], ["Si", 0.3333, 0.0, 0.1706], ["Si", 0.1667, 0.1667, 0.1706], ["Si", 0.3333, 0.5, 0.1706], ["Si", 0.5, 0.8333, 0.1706], ["Si", 0.5, 0.3333, 0.1706], ["Si", 0.6667, 0.6667, 0.1706], ["Si", 0.8333, 0.0, 0.1706], ["Si", 0.6667, 0.1667, 0.1706], ["Si", 0.8333, 0.5, 0.1706], ["Si", 0.0, 0.8333, 0.1706], ["Si", 0.0, 0.3333, 0.1706], ["C", 1.0, 0.5, 0.1846], ["C", 0.1667, 0.8333, 0.1846], ["C", 0.0, 0.0, 0.1846], ["C", 0.1667, 0.3333, 0.1846], ["C", 0.3333, 0.6667, 0.1846], ["C", 0.3333, 0.1667, 0.1846], ["C", 0.5, 0.5, 0.1846], ["C", 0.6667, 0.8333, 0.1846], ["C", 0.5, 1.0, 0.1846], ["C", 0.6667, 0.3333, 0.1846], ["C", 0.8333, 0.6667, 0.1846], ["C", 0.8333, 0.1667, 0.1846], ["Si", 1.0, 0.5, 0.2274], ["Si", 0.1667, 0.8333, 0.2274], ["Si", 0.0, 0.0, 0.2274], ["Si", 0.1667, 0.3333, 0.2274], ["Si", 0.3333, 0.6667, 0.2274], ["Si", 0.3333, 0.1667, 0.2274], ["Si", 0.5, 0.5, 0.2274], ["Si", 0.6667, 0.8333, 0.2274], ["Si", 0.5, 1.0, 0.2274], ["Si", 0.6667, 0.3333, 0.2274], ["Si", 0.8333, 0.6667, 0.2274], ["Si", 0.8333, 0.1667, 0.2274], ["C", 0.1667, 0.6667, 0.2416], ["C", 0.3333, 0.0, 0.2416], ["C", 0.1667, 0.1667, 0.2416], ["C", 0.3333, 0.5, 0.2416], ["C", 0.5, 0.8333, 0.2416], ["C", 0.5, 0.3333, 0.2416], ["C", 0.6667, 0.6667, 0.2416], ["C", 0.8333, 0.0, 0.2416], ["C", 0.6667, 0.1667, 0.2416], ["C", 0.8333, 0.5, 0.2416], ["C", 0.0, 0.8333, 0.2416], ["C", 0.0, 0.3333, 0.2416], ["H", 0.1667, 0.6667, 0.2658], ["H", 0.3333, 0.0, 0.2658], ["H", 0.1667, 0.1667, 0.2658], ["H", 0.3333, 0.5, 0.2658], ["H", 0.5, 0.8333, 0.2658], ["H", 0.5, 0.3333, 0.2658], ["H", 0.6667, 0.6667, 0.2658], ["H", 0.8333, 0.0, 0.2658], ["H", 0.6667, 0.1667, 0.2658], ["H", 0.8333, 0.5, 0.2658], ["H", 0.0, 0.8333, 0.2658], ["H", 0.0, 0.3333, 0.2658], ["O", 0.8288, 0.1679, 0.6578], ["O", 0.0707, 0.9155, 0.7415], ["O", 0.9147, 0.6838, 0.8342], ["O", 0.9654, 0.4943, 0.6554], ["O", 0.7748, 0.7465, 0.8759], ["O", 0.9896, 0.6526, 0.8919], ["Sm", 0.9617, 0.8679, 0.6914], ["Ga", 0.3313, 0.4943, 0.9427], ["O", 0.9923, 0.0917, 0.7102], ["O", 0.5709, 0.8199, 0.8325], ["O", 0.5901, 0.9137, 0.7051], ["O", 0.8267, 0.6418, 0.9633], ["Ga", 0.0126, 0.1623, 0.9429], ["O", 0.1755, 0.6174, 0.7363], ["O", 0.9805, 0.4972, 0.9634], ["O", 0.3194, 0.8245, 0.8997], ["O", 0.9361, 0.1347, 0.9041], ["Ga", 0.8281, 0.4792, 0.8815], ["O", 0.0793, 0.4195, 0.78], ["Sm", 0.2313, 0.4094, 0.7451], ["Sm", 0.5733, 0.7024, 0.6836], ["O", 0.9679, 0.6372, 0.7057], ["O", 0.4997, 0.4976, 0.655], ["Ga", 0.415, 0.6486, 0.8157], ["Sm", 0.9886, 0.217, 0.8064], ["Sm", 0.6973, 0.2867, 0.8226], ["O", 0.2168, 0.516, 0.9105], ["Sm", 0.1641, 0.6085, 0.6837], ["O", 0.7007, 0.8662, 0.6521], ["O", 0.4728, 0.556, 0.9107], ["Ga", 0.6974, 0.6203, 0.8396], ["O", 0.4966, 0.5124, 0.964], ["O", 0.4369, 0.5967, 0.7255], ["O", 0.672, 0.4388, 0.8548], ["O", 0.8351, 0.9887, 0.7873], ["O", 0.488, 0.145, 0.9022], ["O", 0.3392, 0.2656, 0.7304], ["O", 0.4085, 0.5292, 0.7841], ["O", 0.0161, 0.0103, 0.9617], ["Sm", 0.6588, 0.1023, 0.9293], ["Sm", 0.0851, 0.6116, 0.8149], ["Ga", 0.3494, 0.9296, 0.7978], ["O", 0.3361, 0.7521, 0.7904], ["O", 0.6666, 0.3089, 0.9642], ["Sm", 0.9287, 0.4312, 0.7425], ["O", 0.9256, 0.4199, 0.8459], ["Ga", 0.2231, 0.0972, 0.7511], ["O", 0.1426, 0.9508, 0.8869], ["O", 0.8205, 0.6647, 0.6569], ["O", 0.669, 0.3456, 0.6566], ["O", 0.7062, 0.4938, 0.9133], ["Ga", 0.1581, 0.1259, 0.8689], ["Sm", 0.0496, 0.3617, 0.8809], ["O", 0.3432, 0.2, 0.9657], ["Sm", 0.9642, 0.8568, 0.7976], ["Sm", 0.4109, 0.7935, 0.7405], ["O", 0.5621, 0.3518, 0.7855], ["Ga", 0.0075, 0.2195, 0.6806], ["O", 0.2658, 0.849, 0.7091], ["O", 0.0646, 0.3796, 0.7076], ["O", 0.8467, 0.3537, 0.9088], ["O", 0.1894, 0.8702, 0.8214], ["O", 0.1427, 0.2731, 0.8456], ["Sm", 0.4667, 0.3194, 0.6872], ["O", 0.1631, 0.3379, 0.6558], ["Ga", 0.9796, 0.7989, 0.8691], ["O", 0.2604, 0.5998, 0.8426], ["Sm", 0.7919, 0.9691, 0.8681], ["O", 0.4809, 0.0024, 0.9625], ["Sm", 0.579, 0.1951, 0.7499], ["O", 0.5097, 0.049, 0.8207], ["O", 0.9964, 0.9803, 0.8441], ["O", 0.7883, 0.2792, 0.779], ["Sm", 0.2805, 0.0359, 0.9337], ["O", 0.4906, 0.5378, 0.8439], ["Ga", 0.8063, 0.4612, 0.9439], ["O", 0.327, 0.1373, 0.6554], ["O", 0.2328, 0.2222, 0.9064], ["O", 0.7226, 0.6853, 0.7989], ["O", 0.3499, 0.1891, 0.852], ["O", 0.5013, 0.9984, 0.654], ["Sm", 0.7886, 0.0022, 0.7374], ["O", 0.7549, 0.7753, 0.7215], ["Sm", 0.6942, 0.6989, 0.9311], ["Sm", 0.3605, 0.9842, 0.8642], ["O", 0.1673, 0.1842, 0.7808], ["O", 0.5892, 0.9814, 0.7674], ["O", 0.8531, 0.1668, 0.9629], ["O", 0.1656, 0.3327, 0.9623], ["O", 0.7781, 0.1213, 0.8343], ["Sm", 0.422, 0.6962, 0.8822], ["O", 0.6745, 0.8444, 0.9632], ["O", 0.7665, 0.2012, 0.7182], ["O", 0.362, 0.677, 0.6556], ["O", 0.3187, 0.6458, 0.9629], ["O", 0.007, 0.0226, 0.6543], ["Sm", 0.3691, 0.3294, 0.8134], ["O", 0.1669, 0.8374, 0.9636], ["O", 0.9852, 0.6581, 0.7712], ["O", 0.1703, 0.8355, 0.656], ["O", 0.4932, 0.1246, 0.701], ["Ga", 0.341, 0.9804, 0.6765], ["Sm", 0.6212, 0.5683, 0.7569], ["Ga", 0.1004, 0.7529, 0.7376], ["O", 0.3448, 0.027, 0.7642], ["Ga", 0.6546, 0.976, 0.806], ["O", 0.6829, 0.4393, 0.716], ["Sm", 0.478, 0.3573, 0.8921], ["Ga", 0.8126, 0.508, 0.6794], ["O", 0.6179, 0.9052, 0.9003], ["Sm", 0.1482, 0.6693, 0.9307], ["Ga", 0.6513, 0.094, 0.6849]]}, "definitions": "The barrier for holes is the channel's valence edge less the insulator's, and that for electrons is the insulator's conduction edge less the channel's. By our own rule, the glass's valence edge passes over one filled level for every 20 anions, which in oxides usually puts it 0.2 to 0.7 eV under the highest, and with nitrogen can put it further. Its conduction edge passes over up to as many empty levels that are spread over fewer than ten atoms.", "run_times": ["r²SCAN and HSE06 on the channel's crystal in our DFT code (8 atoms): 8 s on 16 vCPUs (Intel Xeon).", "melt, quench and vibrations of the glass with PET-MAD, 6 runs (105 atoms): 1,373 to 2,282 s each on 4 vCPUs (AMD EPYC).", "r²SCAN relaxation of the glass in our DFT code, 6 runs (105 atoms): 150 to 548 s each on 16 vCPUs (AMD EPYC, Intel Xeon).", "levels of the glass in our DFT code, once with HSE06 and twice with dielectric-dependent PBE0, 6 runs (105 atoms): 307 to 929 s each on 16 vCPUs (AMD EPYC, Intel Xeon).", "melt and quench of the insulator on the channel with PET-MAD, 10 runs (280 atoms): 977 to 1,417 s each on 16 vCPUs (AMD EPYC, Intel Xeon).", "r²SCAN relaxation of the stack in our DFT code, 10 runs (376 atoms): 235 to 572 s each on 16 vCPUs (AMD EPYC, Intel Xeon)."]}